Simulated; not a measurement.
{"formula": "Sc4MgCuGa2", "space_group": "R-3m", "property": "orbital make-up of the electronic states", "method": {"name": "r²SCAN, with Löwdin's projections of the states", "program": "our DFT code", "known_error": "In our tests on 61 crystals, our DFT code and VASP agreed within 0.05 eV on a centre and 1 point on a share nine times in ten, but another choice of orbitals often changes a share by 10 to 60% of itself, and typically moves a centre by 0.1 eV, or by 0.3 for an early metal's d and 0.7 for a metal's p."}, "notes": ["Our DFT code projects the states on free atoms' orbitals, made orthogonal by Löwdin's method, and our own script averages over energy, so counts and shares are approximate.", "A shell's centre is the mean energy of the middle 80% of its filled states, over all its element's atoms, and its marks are the means around their 10% and 90% points. Its count includes its share of the bonds, so a formally empty shell has one too.", "Energies are from the Fermi level, and states are counted down to −12 eV, or −17 for Sc 3d, Ga 4s and Ga 4p. A shell may have gaps between its marks, so its centre is a mean and needn't be a level. Weight in a distant band can pull a mark far out, and the centre too.", "Densities of states are of both spins, and are converged to about 5%, except beside narrow peaks and in dips. Those at the Fermi level are averaged over about 0.1 eV, so beside a steep edge they take in its tail.", "The rest of the states lies in shells that aren't named, such as most elements' outer s, or in no orbital, as between the atoms. Most metals' empty p shells aren't projected on, so their neighbours' counts and shares take in part of that weight.", "The d shell of Sc is wide enough to take in part of the neighbours' states, so its weight in the filled states and at the Fermi level can be too high."], "values": {"filled_shells": {"Sc 3d": {"electrons_per_atom": 1.9, "centre_eV": -1.74, "lower_mark_eV": -4.5, "upper_mark_eV": -0.2}, "Cu 3d": {"electrons_per_atom": 9.7, "centre_eV": -3.37, "lower_mark_eV": -3.6, "upper_mark_eV": -2.8}, "Ga 4s": {"electrons_per_atom": 1.3, "centre_eV": -6.69, "lower_mark_eV": -7.7, "upper_mark_eV": -3.9}, "Ga 4p": {"electrons_per_atom": 3.0, "centre_eV": -2.31, "lower_mark_eV": -4.4, "upper_mark_eV": -0.9}}, "states_at_the_fermi_level_per_eV_per_atom": 0.68, "mean_states_per_eV_per_atom_in_ranges_from_the_fermi_level": {"−1.5 to 0 eV": 0.55, "−0.3 to 0 eV": 0.51, "0 to 0.3 eV": 0.77, "0 to 1.5 eV": 0.94}, "shares_at_the_fermi_level_percent": {"Sc 3d": 81, "Cu 3d": 3, "Ga 4p": 3, "Ga 4s": 1, "the rest": 12}, "states_at_the_fermi_level_per_eV_per_atom_of_its_element": {"Sc 3d": 1.11, "Cu 3d": 0.18, "Ga 4s": 0.015, "Ga 4p": 0.069}}, "structure": {"cell": {"a": 4.756, "c": 23.272}, "sites": [["Sc", "6c", 0, 0, 0.1322], ["Sc", "6c", 0, 0, 0.3839], ["Mg", "3a", 0, 0, 0], ["Cu", "3b", 0, 0, 0.5], ["Ga", "6c", 0, 0, 0.2571]], "relaxed_in": "r²SCAN", "starting_structure": "a calculated one from the Alexandria database"}, "ground_state": {"method": "r²SCAN", "program": "our DFT code", "energy_above_hull_meV_per_atom": 23, "magnetic_order": "none"}, "notes_on_the_results": {"notes": ["Within 1.5 eV of the Fermi level the density of states, per eV and atom and averaged over about 0.1 eV, is highest (1.49) at the upper end of that range. Within 1.5 eV of the Fermi level it is lowest (0.39) at −0.35 eV."]}, "run_times": {"this_property": ["Our DFT code, r²SCAN single point with density of states (8 atoms, 9×9×9 k-mesh, 16×16×16 k-mesh for the density of states): 18 s on 16 vCPUs (AMD EPYC)."]}}